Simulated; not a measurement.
{"formula": "Mo2NiB2", "space_group": "Immm", "property": "barrier to an atom's migration", "of": {"atom": "B", "mechanism": "vacancy", "path": "the easiest that leads in all three directions"}, "method": {"name": "r²SCAN in a supercell, on paths from nudged elastic bands in the learned potential PET-MAD", "program": "The DFT code, with UPET 0.3.1 and ASE 3.30 for the paths", "known_error": ""}, "notes": ["The barrier is the least energy, above the lowest form of one isolated vacancy, at which the hops that were found join into one network in three directions. The energy to make the vacancy, its binding to other defects, and zero-point motion are left out.", "The supercell has 80 atoms and repeats every 9.5 Å, with the crystal's lattice held. The vacancy is neutral, since the crystal is a metal.", "The potential's own figures and the size corrections come from structures that the learned potential PET-MAD relaxed and DFT didn't. The potential was trained on r²SCAN.", "Each energy has its own size correction, for the strain between the defect and its periodic copies, which the potential finds in a cell of 320 atoms.", "The search follows a limited number of forms and hops, and can miss a lower path.", "Fixed settings of the search for hops, unless a run says otherwise: BFGS relaxes the defect's forms to 0.015 eV/Å or for 150 steps, whichever comes first. Each hop is first relaxed halfway along, in up to 5 of the roomiest ways past the atoms in between. Only hops that may bear on a barrier, and a few more, get a band, by one of those ways. Another way gets one only if its middle lies below that band's top, so a lower way can be missed. A band starts with 5 to 9 images between its ends, and has springs of 1 eV/Å² and the improved tangent. FIRE moves it to 0.3 eV/Å or for 25 steps, and then, with its top image climbing and looser limits for the others, to 0.04 eV/Å or for 80 steps. A band that passes a resting place is split there. A top image that hasn't settled is then moved on its own, by BFGS. A hop is given up if its ends relax to other places, if over 0.12 eV/Å is left on its top image, or if an atom jumps over 2.2 Å between images. In a larger cell BFGS relaxes each form and saddle to 0.01 eV/Å or for 110 steps, with a saddle kept from moving along its unstable mode, or along its band if none is found. It counts as lost there if its fastest atom's distance to one of its 4 nearest neighbours changes by over 0.3 Å. Any band still running 120 minutes into the search is stopped, and so is any relaxation at 180 minutes.", "Fixed settings of the denser bands in PET-MAD: up to 12 hops that still have no saddle, and may decide the easiest path or the barrier that was asked for, get such bands from two starts, and keep the lower. Those have 7 to 35 images between their ends, whatever number the run has set, and springs of 5 eV/Å². FIRE moves them whole for up to 250 steps, and only then do their top images climb, by BFGS. They are given up 220 minutes into the search, and in this potential the search's other two limits on time are 180 minutes longer than usual.", "Fixed settings of DFT's correction of a hop: it takes up to 10 quasi-Newton steps, which start from the potential's force constants and move no atom over 0.2 Å. They end once the next is predicted to change the energy by under 0.02 eV, or 0.06 after the last that is allowed, and that change is added. A saddle whose first forces reach 0.15 eV/Å (rms) is also tested by a step off it, if any step is left."], "caution": "Some of these results are doubtful; see the notes after them.", "values": {"barrier_in_all_three_directions_eV": 5.7, "hops_calculated_in_DFT": [{"between": "two B sites", "length_Å": 4.49, "direction": "along ⟨111⟩", "saddle_above_the_lowest_form_eV": 5.7}], "neighbours_of_the_moving_atom": {"at_the_limiting_saddle": "1 Ni at 1.73 Å, 1 B at 1.91 Å and 3 Mo at 1.95 to 2.06 Å", "nearest_other_atom_there": "B at 2.46 Å", "nearest_Ni_there_had_they_not_moved": "1.32 Å", "nearest_Ni_when_it_is_on_its_lattice_site": "2 at 2.08 Å"}, "size_correction_in_the_barrier_eV": -0.09, "by_the_learned_potential_alone": {"barrier_in_all_three_directions_eV": 5.23, "energies_along_the_limiting_hop_without_size_correction_eV": [0.0, 0.69, 3.35, 5.14, 5.32, 4.82, 3.83, 3.35, 1.94, 0.46, 0.0], "limiting_hop_bows_by_Å": 1.0}}, "structure": {"cell": {"a": 3.178, "b": 4.54, "c": 7.079}, "sites": [["Mo", "4i", 0, 0, 0.3004], ["Ni", "2b", 0, 0.5, 0.5], ["B", "4g", 0, 0.297, 0]], "relaxed_in": "r²SCAN", "starting_structure": "a measured one from the Crystallography Open Database"}, "ground_state": {"method": "r²SCAN", "program": "dft", "energy_above_hull_meV_per_atom": 0, "magnetic_order": "none"}, "notes_on_the_results": {"notes": ["On the potential's vacancy and saddle, r²SCAN found forces of 0.16 eV/Å (rms). Relaxing them in r²SCAN moved atoms by up to 0.08 Å. That took 1 step for the vacancy and 1 step for the saddle.", "Of 8 candidate hops, the potential has a finished band for 4. The search dropped 4 of the 8 beforehand, for lying over about 5 eV halfway or for sliding to another resting place. With no correction for the cell's size, it has the limiting hop's top at 5.32 eV. The lowest hops that this calculation left to the potential are one of 1.84 Å along b, with its top at 0.96 eV; one of 2.70 Å along b, at 2.13 eV; one of 4.17 Å in the ab plane, at 5.17 eV.", "The easiest path, which crosses the crystal along b, takes 2.31 eV, by a calculation that rests partly on structures which only the potential relaxed.", "The potential's own barrier is rough, as any over 3 eV is, since a potential learns few cells that are so squeezed.", "In the supercell the potential has 2.13 eV for the saddle that limits its own easiest path, and on the same structures, with no atom moved, a second potential, PET-OMat, has 2.44 eV."]}, "run_times": {"this_property": ["The learned potential PET-MAD, relaxations and nudged elastic bands for a vacancy's hops, then single points of the smaller cell in PET-OMat (79 atoms, at least 4 paths, minima and saddles relaxed again with 319 atoms): 25 min on 16 vCPUs (AMD EPYC).", "The learned potential PET-MAD, finite-difference Hessian to precondition DFT's steps, 2 runs (79 atoms): 2.0 to 2.1 min each on 4 vCPUs (AMD EPYC).", "r²SCAN single point, 5 runs (79 atoms, 75 k-points): 65 s to 3.0 min each on 16 vCPUs (AMD EPYC), summing to 11 min.", "Together these used 9.7 vCPU-hours."]}}